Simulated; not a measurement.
{"formula": "IrTe2", "space_group": "Pa-3", "property": "relaxed structure and formation energy", "method": {"name": "r²SCAN", "program": "our DFT code", "known_error": "On compounds other than oxides and halides in our tests, it missed measured formation enthalpies by 0.06 eV per atom and volumes by 1.6% on average. Its competing phases and elements may have used any of our builds. Put on one zero, their energies agreed within 0.13 meV per atom in nine of ten, but about one magnetic run in fifty ended in another state."}, "notes": ["A learned potential took the relaxation's first steps, and DFT finished it. No distortion of lower symmetry was looked for, except any that an order of spins or orbitals brings, so the crystal may be unstable against one.", "The values with spin–orbit coupling rest on a further run, with no atom moved. All the others leave it out. In our tests on six compounds, our DFT code and VASP differed by 0.01 eV per atom on average in the coupling's effect on the formation energy.", "The hull is built from a list of measured and predicted phases of these elements, in the same method. Most of those were relaxed by a learned potential and then loosely by DFT, which in a few left the potential's cell as it was.", "In our tests the cohesive energies of 22 transition metals missed by 0.4 eV per atom on average, and a compound carries its elements' errors in proportion.", "The states at the Fermi level are averaged over about 0.1 eV.", "The formation energy is relative to fcc Ir and trigonal Te."], "caution": "Some of these results are doubtful; see the notes after them.", "values": {"formation_energy_eV_per_atom": -0.248, "energy_above_hull_meV_per_atom": 98, "cohesive_energy_eV_per_atom": 4.14, "band_gap_eV": 0.0, "states_at_fermi_level_per_eV_per_atom": 0.78, "unenhanced_sommerfeld_coefficient_mJ_per_K2_per_mol_of_atoms": 1.84, "density_g_per_cm3": 10.81, "volume_Å3_per_atom": 22.91, "magnetic_order": "none", "formation_energy_with_spin_orbit_eV_per_atom": -0.222, "band_gap_with_spin_orbit_eV": 0.0, "states_at_fermi_level_with_spin_orbit_per_eV_per_atom": 0.82, "dimensions_of_bonding": 3, "is_polar": false, "nearest_neighbours_Å": {"Ir–Te": 2.68}, "neighbours": {"Ir": "6 Te at 2.68 Å [IrTe₆ octahedron, angles 84 to 96°]", "Te": "3 Ir at 2.68 Å and 1 Te at 3.01 Å"}, "lowest_mixture_of_other_formulas": [{"formula": "Ir9Te16", "space_group": "P2/m", "share_of_atoms": 0.758, "formation_energy_eV_per_atom": -0.279, "structure_is_by_analogy": true}, {"formula": "IrTe3", "space_group": "P2_1/c", "share_of_atoms": 0.242, "formation_energy_eV_per_atom": -0.301, "structure_is_by_analogy": true}], "energy_above_that_mixture_meV_per_atom": 36}, "measured": ["Measured on IrTe2 (C2/m): Sommerfeld coefficient 0.6 mJ/(K² mol of atoms) (at low temperatures, from the heat capacity, on a polycrystal).", "Measured on IrTe2 (C2/m): band gap 0 eV (a metal, no gap).", "Measured on IrTe2 (P-3m1): density 10.3 g/cm³ (X-ray density).", "Measured on Te2Ir (C2): volume 23.77 Å³/atom (100 K, diffraction)."], "structure": {"cell": {"a": 6.502}, "sites": [["Ir", "4a", 0, 0, 0], ["Te", "8c", 0.3663, 0.3663, 0.3663]], "relaxed_in": "r²SCAN", "before_relaxation": {"source": "a calculated one from the Materials Project", "space_group": "Pa-3", "cell": {"a": 6.543}, "sites": [["Ir", "4a", 0, 0, 0], ["Te", "8c", 0.367, 0.367, 0.367]]}}, "notes_on_the_results": {"notes": ["Through its 6 Te, Ir shares corners with 12 Ir (Ir–Te–Ir 118°).", "The crystal lies 98 meV per atom above another structure of this formula, one from the Materials Project in space group Pnma. That structure has a formation energy of −0.346 eV per atom and 24.8 Å³ per atom, and is listed with 24 atoms in its primitive cell. On its own mesh of k-points, that structure's gap is 0.1 eV in r²SCAN (a full calculation, which looks between those k-points, may find it up to 1 eV narrower, or closed).", "Another structure of this formula, a measured one (COD 9009106) in space group P-3m1, lies 61 meV per atom below the crystal.", "No lower state came from starting with parallel or opposed spins. The first, coarse run had moments, which died in the relaxation."]}, "run_times": {"relaxation_and_ground_state": ["The learned potential PET-MAD, first guess at the structure, which DFT may not use (12 atoms): 13 s on 4 vCPUs (AMD EPYC).", "Our DFT code, r²SCAN single point, 6 runs (12 atoms): from 7 s (128 k-points, light settings) to 20 s (432 k-points) on 4 vCPUs (AMD EPYC), summing to 73 s.", "Our DFT code, r²SCAN single point, 4 runs (spin-polarised, light settings): from 11 s (12 atoms, 128 k-points) to 23 s (24 atoms, 64 k-points) on 16 vCPUs (AMD EPYC), summing to 67 s.", "Our DFT code, r²SCAN relaxation, 2 runs (12 atoms, 128 k-points, spin-polarised, 5 steps): 13 to 14 s each on 16 vCPUs (AMD EPYC).", "Our DFT code, r²SCAN single point with band energies (12 atoms, 250 k-points, bands at 58 k-points): 9 s on 16 vCPUs (AMD EPYC).", "Our DFT code, r²SCAN single point with density of states (12 atoms, 5×5×5 k-mesh, 10×10×10 k-mesh for the density of states): 12 s on 16 vCPUs (AMD EPYC).", "Our DFT code, r²SCAN+SOC single point with density of states (12 atoms, 5×5×5 k-mesh, 10×10×10 k-mesh for the density of states): 22 s on 16 vCPUs (AMD EPYC).", "Together these used 42 vCPU-minutes."]}}